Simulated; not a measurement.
{"fragment": "Al(CH3CH(CH2)CH3)Cl2", "formula": "AlC4H9Cl2", "abbreviations": {"CH3CH(CH2)CH3": "isobutyl, C4H9"}, "face": "CoAl(110)", "about": "Part of a network of reactions for the thermal atomic layer deposition of CoAl on itself. The slab was cut from the crystal at rev-vdW-DF2's lattice (a = 2.839 Å), and is 6.2 Å thick, with its lowest 50% of atoms held and Al and Co outermost. It's the face that NiAl and RhAl have lowest in rev-vdW-DF2, and its surface energy is 5% above that of CoAl's own lowest, (210), at the middle of the film's range of chemical potentials. In rev-vdW-DF2's tests of this slab with Cl, CO and an adatom, a finer k-mesh than the energies' moved an energy of adsorption by up to 0.02 eV (0.8%), a wider cell (where the site was the same) by 0.006 eV (0.3%), and more held layers by 0.04 eV (1.9%), where the percentages are of those energies' mean size. The clean slab has no moment in rev-vdW-DF2, but r²SCAN+rVV10 has a magnetic state that is 41 meV an atom lower, which isn't used.", "method": "Plane-wave PAW DFT. rev-vdW-DF2 made the structures and vibrations, from starts that learned potentials proposed, and r²SCAN+rVV10, optB88-vdW and RPBE are single points on those structures. optB88-vdW is close kin to rev-vdW-DF2, so their agreement shows little, and RPBE has no dispersion, so it binds large fragments too weakly. A star marks what is adsorbed. Each fragment is alone in its cell on a clean face, where a film that grows is crowded and rough. Energies are electronic, with no zero-point energy unless they say so. The slab is Al32Co32, with its lowest 32 atoms held, in a cell of 0.91 nm² by 25 Å, with a dipole correction. Its k-mesh is 2×2 shifted for structures and 3×3 shifted for energies, which are extrapolated from a Gaussian smearing of 0.2 eV. Each energy had a search for lower electronic states. rev-vdW-DF2's also tested for a magnet, and the other methods have spin only where it found one. Free molecules and solids were relaxed in rev-vdW-DF2 too, in cells and meshes of their own, and each method has one cutoff for them and the slab. Atoms count as bonded within 1.22 times the sum of their covalent radii plus 0.1 Å, and hollows of different stacking aren't told apart. Wavenumbers are with the slab held still, so by the reduced mass the stretch of a bond to one of its atoms is too low, by up to about half where that atom is much the lighter.", "search": "The learned potential PET-MAD relaxed 112 starts, which were made by docking it at random sites. It then tried 96 changes to the lowest. Another learned potential relaxed 144 more starts. DFT relaxed 5 of the proposed structures.", "known_errors": ["Against 9 binding energies of H, O and small molecules on Ru, Rh and Ir, derived from measurements, the mean absolute error was 0.33 eV (29% of the mean size) in rev-vdW-DF2, 0.49 (43%) in r²SCAN+rVV10, 0.33 (29%) in optB88-vdW and 0.29 (25%) in RPBE. In rev-vdW-DF2, all of them were too strong. RPBE's error is mostly that of NH₃ and two alkanes, which it binds too weakly or not at all. In rev-vdW-DF2, 7 differences between them of over 0.2 eV (0.61 on average) were 25% off, and 100% had the right sign. So rev-vdW-DF2 missed our pass mark (0.2 eV and 25%, with differences under 50% off and 85% right in sign). Trends between faces are barely tested. No measured case had a halogen, a precursor or a large ligand, or was on Mo or a compound.", "In all 26 whole reactions that were checked against tabulated enthalpies (of metal halides, carbonyls and RuO₄), all four methods put the way from the gaseous precursor to the film too far uphill, by a mean 1.6 to 1.9 eV a molecule (47% to 57% of the mean size). Their spread doesn't show this error, and how it's shared among the steps is unknown.", "A random 75 early fragments were searched again, about three times as hard and from another seed. In rev-vdW-DF2 that found a state over 0.1 eV lower (3% of a mean formation energy) in 6 of them, by at most 0.8 eV. The larger ones among them had had about 50 to 65 starts on PET-MAD, where later ones have 112."], "first_starts_that_became_something_else_on_PET-MAD": {"Al(CH3CH(CH2)CH3)Cl* + Cl*": 75, "Al(CH3CH(CH2)CH3)* + 2 Cl*": 7, "AlCl2* + CH3CH(CH2)CH3*": 1}, "adsorption_energy_eV": {"reaction": "Al(CH3CH(CH2)CH3)Cl2(g) → Al(CH3CH(CH2)CH3)Cl2*", "rev-vdW-DF2": -2.01, "r²SCAN+rVV10": -2.18, "optB88-vdW": -2.06, "RPBE": -0.5, "range": "1.68 eV, 100% of their mean size (0.17 eV without RPBE)", "signs": "agree"}, "formation_energy_eV": {"reaction": "Al(solid) + 4 CH4(g) + 2 HCl(g) → Al(CH3CH(CH2)CH3)Cl2* + 4.5 H2(g)", "rev-vdW-DF2": -1.63, "r²SCAN+rVV10": -1.54, "optB88-vdW": -1.92, "RPBE": 0.56, "range": "2.48 eV, 176% of their mean size (0.38 eV without RPBE)", "signs": "differ, but only by RPBE's"}, "desorption": {"about": "Whole, by detailed balance with an ideal gas, assuming that every collision sticks with no barrier, on 15 sites a nm². It may react sooner. The adsorbate's atoms vibrate harmonically on a rigid slab, with imaginary modes and those under 50 cm⁻¹ raised to that, which understates the entropy of what is loosely bound.", "°C": [200, 300, 400], "rev-vdW-DF2_zero_point_change_on_adsorbing_eV": -0.06, "free_energy_of_adsorption_at_10_Pa_eV": {"rev-vdW-DF2": [-0.66, -0.38, -0.1], "r²SCAN+rVV10": [-0.83, -0.55, -0.27], "optB88-vdW": [-0.71, -0.42, -0.15]}, "log10_rate_constant_per_s": {"rev-vdW-DF2": [-3.3, 0.4, 3.0], "r²SCAN+rVV10": [-5.0, -1.1, 1.7], "optB88-vdW": [-3.7, 0.0, 2.6], "range": [1.7, 1.5, 1.3]}, "unbound_at_this_structure_or_too_weakly_bound_for_a_rate_in": ["RPBE"]}, "in_rev-vdW-DF2": {"bonded": "Al to 1 Al and 1 Co; Cl to 1 Co", "bonds_to_the_slab_Å": {"Al1–Co(s)": [2.35], "Al1–Al(s)": [3.12], "Cl16–Co(s)": [2.37]}, "own_bonds_Å": {"Al1–C2": 2.0, "C2–C5": 1.53, "C5–H6": 1.16, "C5–C7": 1.53, "C5–C11": 1.53, "Al1–Cl15": 2.23, "Al1–Cl16": 2.35}, "bader_charge_e": -0.08, "bader_charges_e": {"Al1": 2.13, "C2": -0.65, "C5": 0.06, "C7": 0.02, "C11": 0.02, "Cl15": -0.82, "Cl16": -0.72}, "work_function_eV": {"clean": 5.0, "with_it": 5.02}, "d_band_centre_of_the_bonded_atoms_when_clean_eV": -0.72, "largest_move_of_a_slab_atom_Å": 0.2, "wavenumbers_cm-1": "33 42 43 79 81 94 114 118 128 175 198 204 234 269 277 337 371 397 430 596 622 803 880 933 939 978 1039 1108 1139 1154 1217 1245 1343 1359 1376 1417 1426 1439 1440 2225 2882 2916 2926 2927 2983 2985 2989 2995", "poses_and_their_eV_above_it_on_the_structures_mesh": [["Al to 1 Al and 1 Co; Cl to 1 Co", 0.0], ["Al to 2 Al and 1 Co; Cl to 1 Al; Cl to 1 Co", 0.02], ["Al to 1 Al and 1 Co; Cl to 1 Co", 0.02]], "structure_Å": "Al1 0.00 0.00 2.09; C2 1.60 -0.45 3.21; H3 1.22 -0.56 4.24; H4 2.17 0.50 3.20; C5 2.54 -1.62 2.92; H6 2.72 -1.68 1.78; C7 1.95 -2.96 3.34; H8 0.98 -3.16 2.85; H9 2.63 -3.80 3.08; H10 1.79 -2.98 4.43; C11 3.94 -1.40 3.51; H12 3.87 -1.31 4.61; H13 4.61 -2.25 3.28; H14 4.40 -0.48 3.12; Cl15 -0.97 1.82 2.97; Cl16 -1.60 -1.72 2.31; Al(s) 0.82 -2.03 -0.13; Co(s) 0.02 0.29 -0.24; Co(s) -1.64 -2.00 -0.04"}, "doubts": ["Some of these results are doubtful; see the notes after them."], "notes_on_the_results": {"doubts": ["In DFT 2 of its 5 starts didn't stay whole, and the lowest of those became Al(CH3CH(CH2)CH3)Cl* + Cl*, so this minimum may be a high and short-lived one, whose energy is no guide to how strongly the face binds it."]}, "run_times": ["a search for a fragment's poses with the learned potential PET-MAD (80 atoms): 902 s on 16 vCPUs (AMD EPYC).", "relaxations with a learned potential, and not DFT (80 atoms): 20 s on one shared H100.", "rev-vdW-DF2 relaxation of a slab, 6 runs (64 to 80 atoms): 17 to 434 s each on 16 vCPUs (AMD EPYC, Intel Xeon).", "rev-vdW-DF2 single point on a slab, with a search for lower electronic states, 4 runs (64 to 80 atoms): 11 to 535 s each on 16 vCPUs (AMD EPYC, Intel Xeon).", "r²SCAN+rVV10 single point on a slab, with a search for lower electronic states, 2 runs (64 to 80 atoms): 66 to 100 s each on 16 vCPUs (AMD EPYC).", "optB88-vdW single point on a slab, with a search for lower electronic states, 2 runs (64 to 80 atoms): 23 to 105 s each on 16 vCPUs (AMD EPYC, Intel Xeon).", "RPBE single point on a slab, with a search for lower electronic states, 2 runs (64 to 80 atoms): 18 to 85 s each on 16 vCPUs (AMD EPYC, Intel Xeon).", "rev-vdW-DF2 force constants of an adsorbate by finite differences in the DFT code, 3 runs (80 atoms): 293 to 490 s each on 16 vCPUs (AMD EPYC)."]}